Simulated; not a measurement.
{"formula": "Ba2ZnTeO6", "space_group": "R-3m", "property": "Seebeck coefficient against doping and temperature", "of": {"carriers": "electrons"}, "method": {"name": "Boltzmann equation at a constant relaxation time, on HSE06's bands with spin–orbit coupling, as our own script fitted them to its levels and r²SCAN's", "program": "The DFT code and BoltzTraP2 26.3.1", "known_error": "In our only tests with gaps over 1 eV in r²SCAN, on three oxides and TiCoSb, whose gaps reach 2.2 eV, it fell short of all 14 measured coefficients, typically by a third. Our checks add no k-points between the lines that a note describes, so a value can occasionally be off by several times what they show, above all where many bands cross near an edge, as in a supercell."}, "notes": ["Each mass is that of one parabolic band with as many electrons and the same conductivity or Seebeck coefficient.", "The values without an axis are for grains of all orientations side by side.", "While one sign of carrier conducts, the coefficient depends on how the relaxation time changes with energy, and not on its length. The second set of values has scattering in proportion to the density of states, which in doped crystals missed measurements by more, nearly always falling short, and sometimes had the wrong sign.", "The highest power factor is sought among the dopings of 10¹⁷ to 10²¹ per cm³ that give the coefficient the carriers' own sign, and leave the Fermi level within 0.5 eV of the gap.", "Doping only moves the Fermi level in the static crystal's bands, which is crude at 10²¹ per cm³. Phonon drag and polarons are left out, and whether the crystal can be so doped or so heated isn't calculated.", "The remaining notes are on the crystal's structure and ground state.", "The gap in r²SCAN is typically 20 to 30% too narrow, by our tests."], "caution": "Some of these results are doubtful; see the notes after them.", "structure": {"cell": {"a": 5.835, "c": 28.715}, "sites": [["Ba", "6c", 0, 0, 0.1276], ["Ba", "6c", 0, 0, 0.2812], ["Zn", "6c", 0, 0, 0.4032], ["Te", "3a", 0, 0, 0], ["Te", "3b", 0, 0, 0.5], ["O", "18h", 0.1531, 0.8469, 0.4598], ["O", "18h", 0.1553, 0.8447, 0.0391]], "relaxed_in": "r²SCAN", "starting_structure": "a calculated one from the Materials Cloud three-dimensional crystals database, as copied in the data set Massive Atomic Diversity"}, "values": {"net_doping_per_cm3": [1e+18, 1e+19, 1e+20, 1e+21], "seebeck_coefficient_microvolt_per_K": {"300 K": [-375, -188, -58, null], "600 K": [-469, -275, -111, null], "900 K": [-525, -329, -152, null]}, "seebeck_coefficient_with_scattering_by_density_of_states_microvolt_per_K": {"300 K": [-328, -145, -28, null], "600 K": [-414, -221, -63, null], "900 K": [-466, -271, -100, null]}, "seebeck_coefficient_by_axis_microvolt_per_K": {"a": {"300 K": [-377, -190, -62, null], "600 K": [-473, -279, -117, null], "900 K": [-532, -337, -159, null]}, "c": {"300 K": [-369, -181, -45, null], "600 K": [-451, -256, -80, null], "900 K": [-492, -295, -107, null]}}, "conductivity_over_relaxation_time_1e18_per_ohm_m_s": {"300 K": [0.071, 0.7, 6.3, null], "600 K": [0.067, 0.66, 6.1, null], "900 K": [0.063, 0.62, 5.8, null]}, "conductivity_over_relaxation_time_by_axis_1e18_per_ohm_m_s": {"a": {"300 K": [0.083, 0.82, 7.7, null], "600 K": [0.08, 0.8, 7.6, null], "900 K": [0.077, 0.77, 7.4, null]}, "c": {"300 K": [0.046, 0.45, 3.5, null], "600 K": [0.04, 0.39, 3.0, null], "900 K": [0.033, 0.33, 2.6, null]}}, "fermi_level_above_the_conduction_band_bottom_eV": {"300 K": [-0.05, 0.02, 0.18, null], "600 K": [-0.15, -0.02, 0.16, null], "900 K": [-0.28, -0.1, 0.14, null]}, "conductivity_mass_in_electron_masses": {"300 K": [0.4, 0.4, 0.45, null], "600 K": [0.42, 0.43, 0.46, null], "900 K": [0.45, 0.45, 0.49, null]}, "seebeck_mass_in_electron_masses": {"300 K": [0.4, 0.4, 0.43, null], "600 K": [0.41, 0.42, 0.44, null], "900 K": [0.43, 0.43, 0.44, null]}, "highest_power_factor_over_relaxation_time_1e10_W_per_m_K2_s": {"300 K": 2.7, "600 K": 7.5, "900 K": 13}, "doping_at_that_power_factor_per_cm3": {"300 K": 2e+19, "600 K": 7e+19, "900 K": 1e+20}, "seebeck_coefficient_at_that_power_factor_microvolt_per_K": {"300 K": -129, "600 K": -131, "900 K": -139}, "gap_of_these_bands_eV": 3.85}, "ground_state": {"method": "r²SCAN", "program": "dft", "energy_above_hull_meV_per_atom": 0, "magnetic_order": "none"}, "notes_on_the_results": {"notes": ["The bands are r²SCAN's, corrected by a fit to HSE06's own levels at 34 k-points. Near the edges the fit misses a point that is left out of it by about 2 meV, on average.", "The bands have a gap of 3.85 eV, against a gap of 2.78 eV in r²SCAN with spin–orbit coupling.", "Within 0.3 eV of their bottom, the conduction bands have minima at Γ (one valley).", "The sums count the calculated bands' states within 1.2 eV of the band edges, with BoltzTraP2's limit on the Fermi function's argument (fd._FD_XMAX) set to 60. For the second set, our script finds the mean squared velocity at each energy in bins of 0.005 meV, on up to eight randomly shifted k-meshes.", "BoltzTraP2 interpolated the bands from 319 k-points that symmetry leaves distinct, and misses further points near the edges by about 1 meV. The crystal's lattice planes lie up to 9.6 Å apart, so each k-point near a band edge was put on a line of 16 across the zone, at right angles to those planes. As a check, the sums were repeated with lines of half as many, and with a Fourier series that is smoother from one line to the next, each time with other random shifts. That changes the given tables of Seebeck coefficients and conductivities by 1% or less, with a coefficient's size taken as at least 86 μV/K and at most 500.", "A null Seebeck coefficient at one doping is where the Fermi level would lie over 0.5 eV beyond the gap, which wasn't calculated."]}, "run_times": {"this_property": ["r²SCAN+SOC single point with band energies, 5 runs (20 atoms, 32 k-points): from 10 s (bands at 4 k-points) to 55 s (bands at 94 k-points) on 16 vCPUs (AMD EPYC), summing to 2.3 min.", "Gaussian-process model of a hybrid's correction to the bands, 3 runs: 1 to 2 s each on 4 vCPUs (AMD EPYC), summing to 4 s.", "HSE06+SOC single point with band energies, 3 runs (20 atoms, 16 k-points, light settings): from 91 s (bands at 9 k-points) to 2.1 min (bands at 12 k-points) on 32 vCPUs (AMD EPYC), summing to 5.2 min.", "r²SCAN+SOC single point with band energies, 3 runs (20 atoms, 32 k-points, bands at 68 k-points): 2.6 to 3.2 min each on 16 vCPUs (Intel Xeon), summing to 8.8 min.", "BoltzTraP2, band interpolation and Boltzmann transport, 3 runs (20 atoms, 15 bands): from 29 s to 33 s (both of those: 319 irreducible k-points) on 4 vCPUs (Intel Xeon), summing to 91 s.", "BoltzTraP2, band interpolation and search for valleys (20 atoms, 15 bands, 121 irreducible k-points): 4 s on 4 vCPUs (Intel Xeon).", "Together these used 5.9 vCPU-hours."]}}